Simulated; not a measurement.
{"formula": "Cs2MnGaH6", "space_group": "P-3m1", "property": "spin–orbit splittings at the band edges", "method": {"name": "r²SCAN with spin–orbit coupling", "program": "dft", "known_error": "In our tests on 11 semiconductors with no atom heavier than tellurium, r²SCAN's split-off energies were typically 5% under the measured ones (in Carrier and Wei, arXiv:cond-mat/0403409), while its gaps are usually too narrow, and its spin splittings have had only one test against measurement (Sakano et al., arXiv:1205.3005)."}, "notes": ["The bands, and so the gap, were made self-consistent with spin–orbit coupling, with no atom moved.", "The crystal has an inversion, which with time reversal keeps every level twofold, so no band's spins are split.", "The remaining notes are on the crystal's structure and ground state.", "The gap in r²SCAN is typically 20 to 30% too narrow, by our tests."], "values": {"r²SCAN_gap_without_the_coupling_eV": 1.67, "r²SCAN_gap_with_the_coupling_eV": 1.67, "valence_top_at": "Γ", "conduction_bottom_at": "M", "valence_spin_splitting_meV": 0, "valence_spin_splitting_coefficient_α_eV_Å": 0, "conduction_spin_splitting_meV": 0, "conduction_spin_splitting_coefficient_α_eV_Å": 0}, "structure": {"cell": {"a": 6.356, "c": 4.489}, "sites": [["Cs", "2d", "1/3", "2/3", 0.2768], ["Mn", "1a", 0, 0, 0], ["Ga", "1b", 0, 0, 0.5], ["H", "6i", 0.1276, 0.8724, 0.801]], "relaxed_in": "r²SCAN", "starting_structure": "a calculated one, made by putting other elements into a structure from the Materials Project or the Crystallography Open Database and relaxing it with the learned potential PET-OMat"}, "ground_state": {"method": "r²SCAN", "program": "dft", "energy_above_hull_meV_per_atom": 64, "magnetic_order": "none"}, "notes_on_the_results": {"notes": ["Without the coupling, neither edge is a threefold level that lies clear of the other bands, so no split-off energy is given."]}, "run_times": {"this_property": ["r²SCAN+SOC single point with band energies (10 atoms, 60 k-points, with a search for the band edges over many further k-points): 7 s on 16 vCPUs (Intel Xeon)."]}}